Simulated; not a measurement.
{"formula": "Ti2TaNb", "space_group": "F-43m", "property": "magnetic moments under pressure", "method": {"name": "r²SCAN, from cells of slightly less and more volume with the shape and atoms relaxed, at 0 K", "program": "dft", "known_error": "In our tests of r²SCAN on three strongly magnetic metals, the net moment's fall with pressure was within 12% of the measured one in two of them, but three times too small in YFe₂, and in 29 crystals whose d ln m/d ln V was 1 or more, another meta-GGA found no magnetic order in half, and typically differed by a factor of two in the rest."}, "notes": ["The values leave out spin–orbit coupling.", "The remaining notes are on the crystal's structure and ground state.", "r²SCAN can give a metal moments that are too large, or that the real one lacks, and can choose the wrong order."], "values": {"log_moment_slope_with_log_volume": 1.75, "hydrostatic_bulk_modulus_GPa": 142}, "structure": {"cell": {"a": 6.569}, "sites": [["Ti", "4a", 0, 0, 0], ["Ti", "4c", 0.25, 0.25, 0.25], ["Ta", "4b", 0.5, 0.5, 0.5], ["Nb", "4d", 0.75, 0.75, 0.75]], "relaxed_in": "r²SCAN", "starting_structure": "a calculated one from the Open Quantum Materials Database"}, "ground_state": {"method": "r²SCAN", "program": "dft", "energy_above_hull_meV_per_atom": 43, "magnetic_order": "ferromagnetic"}, "notes_on_the_results": {"notes": ["With 2% less and more volume (steps of 0.02 in ln V), and the shape and atoms relaxed, in the same magnetic order, the pressure changes by +2.94 and −2.73 GPa, which is a bulk modulus of 142 GPa.", "The integral of the spin density's size, which is 0.75 μB per atom, changes by −3.44% when squeezed and by +3.57% when stretched, so d ln m/d ln V is 1.75. The net moment changes by +0.012 and −0.012 μB per formula unit."]}, "run_times": {"this_property": ["r²SCAN relaxation in a fixed cell, 3 runs (4 atoms, 14×14×14 k-mesh, spin-polarised, 1 step): 8 to 10 s each on 16 vCPUs, summing to 27 s."]}}